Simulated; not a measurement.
{"formula": "ZnSeO3", "space_group": "Pnma", "property": "point defect", "of": {"defect": "S on O's site", "site": ["O", "8d", 0.1878, 0.0777, 0.3679]}, "method": {"name": "r²SCAN supercell at one k-point, searched from several starting structures in PBEsol, relaxed in VASP, given its energies by single points in our DFT code, corrected for its size, and set against HSE06's band edges", "program": "VASP 6.6.1 for the supercells' structures, with our DFT code for their energies, our DFT code for the band edges and the permittivity, and pydefect 0.10.1 for the correction", "known_error": "This sort of defect wasn't checked systematically, but donors' levels deeper than 0.1 eV were 0.4 eV from measured ones on average, and anion vacancies' 0.6 eV; formation energies were 0.5 eV off for Schottky and Frenkel pairs, nearly all in halides, and a like calculation of neutral oxygen vacancies was 0.8 eV off. All those tests but the oxygen vacancies' had VASP's energies for the supercells, and not our DFT code's. The cells weren't relaxed again in our DFT code, which would usually change the energies only slightly. A capture's relaxation and emission peak are more sensitive to that."}, "notes": ["The remaining notes are on the crystal's structure and ground state.", "A real form can lie above another if it is made at high pressure or temperature. DFT can also misrank two forms, as r²SCAN puts rutile above anatase, and hcp Co above bcc.", "The gap in r²SCAN is typically 20 to 30% too narrow, by our tests."], "caution": "Some of these results are doubtful; see the notes after them.", "structure": {"cell": {"a": 5.929, "b": 7.661, "c": 5.046}, "sites": [["Zn", "4a", 0, 0, 0], ["Se", "4c", 0.0271, 0.25, 0.484], ["O", "4c", 0.0743, 0.25, 0.8203], ["O", "8d", 0.1878, 0.0777, 0.3679]], "relaxed_in": "r²SCAN", "starting_structure": "a calculated one from the Materials Project"}, "values": {"host_band_gap_eV": 5.18, "stable_charges": [4, 3, 2, 0, -4], "further_charges_may_be_stable": true, "transition_levels": [{"charges": "+4/+3", "above_valence_band_eV": null, "below_conduction_band_eV": null}, {"charges": "+3/+2", "above_valence_band_eV": 0.73, "below_conduction_band_eV": 4.45}, {"charges": "+2/0", "above_valence_band_eV": 1.27, "below_conduction_band_eV": 3.91}, {"charges": "0/-4", "above_valence_band_eV": 3.91, "below_conduction_band_eV": 1.27}], "formation_energy_with_fermi_level_at_valence_band_top_eV": {"+4": null, "+3": 0.8, "+2": null, "+1": 3.13, "0": 4.06, "-1": 8.1, "-2": 12.24, "-3": 16.05, "-4": null}, "formation_energy_with_fermi_level_in_mid_gap_eV": 4.06, "growth_for_these_energies": {"favours_the_defect": "most", "chemical_potentials_from_elements_at_0_K_eV": {"S": -2.41, "O": -1.24}, "in_equilibrium_with": ["elemental Se", "solid ZnO from the Materials Project", "solid ZnSO₄ from the Materials Project"]}, "unpaired_electrons": {"+4": null, "+3": 1, "+2": null, "0": 0, "-4": 0}}, "ground_state": {"method": "r²SCAN", "program": "our DFT code", "energy_above_hull_meV_per_atom": 44, "magnetic_order": "none"}, "notes_on_the_results": {"notes": ["Charges from +4 to −4 were calculated, in a supercell of 80 atoms whose images lie 10.1 Å apart. There, at one mean-value k-point, away from Γ, VASP relaxed 34 defect structures with PBEsol, and then, with r²SCAN, the best at each charge that the defect held. A relaxation stops, often at its first step in the second functional, once it is predicted to gain under 4 meV more in the first or 8 meV in the second, and that gain is counted. One that runs out of steps may have up to 50 meV left. The size correction (after Kumagai and Oba) uses a static permittivity of 10 to 21 by axis. Of two sites it is on the one that is lowest at a charge of 0, by 0.08 eV in PBEsol. Its other charges were started only there, and on another site its levels may differ.", "Aligned by the mean electrostatic potential, HSE06's valence-band top lies 0.59 eV below r²SCAN's, and its conduction-band bottom 0.41 eV above r²SCAN's, whose gap is 4.18 eV with the supercell's settings. Unless it is said below, a deep level stays put while those edges move, so its depth changes by that edge's shift.", "The formation energies and levels are from single points in our DFT code with r²SCAN, at the same k-point, on the structures that VASP relaxed: the perfect cell's and the defect's at charges of +4, +3, +2, +1, 0, −1, −2, −3 and −4. The elements' energies are our DFT code's too, as the chemical potentials are. The structures, the spins, the orbitals that decide which states count and the relaxation that follows a capture are VASP's. So are r²SCAN's own gap and band edges above, and the energy by which the perfect crystal traps a carrier, which therefore compares only roughly with the energies here.", "The level (+2/0) takes more than one electron at once (negative U), and there the charge +1 lies 0.33 eV higher. The level (0/−4) takes more than one electron at once (negative U), and there the charge −1 lies 0.13 eV higher, −2 lies 0.35 eV higher and −3 lies 0.26 eV higher.", "At a charge of 0, it has 1 Se at 2.15 Å and 2 Zn at 2.30 Å, where O had 1 Se at 1.73 Å and 2 Zn at 2.06 to 2.25 Å. At a charge of +2, it has 1 O at 1.65 Å, where O had 1 Se at 1.73 Å and 1 Zn at 2.06 Å (of which 1 Zn is now 2.50 Å away and 1 Se is now 2.29 Å away), and lies 0.5 Å off the site, and one O atom has moved 0.8 Å towards the defect's site. At a charge of +3, with one unpaired electron and 48% of the atoms' spin on one S and one O, it has 1 O at 1.58 Å, where O had 1 Se at 1.73 Å and 1 Zn at 2.06 Å (of which 1 Zn is now 2.54 Å away and 1 Se is now 2.46 Å away), and lies 0.6 Å off the site, and one O atom has moved 0.8 Å towards the defect's site. At a charge of +4, it has 1 O at 1.55 Å, where O had 1 Se at 1.73 Å and 1 Zn at 2.06 Å (of which 1 Zn is now 2.71 Å away and 1 Se is now 2.42 Å away), and lies 0.7 Å off the site, and 2 Se atoms have moved 0.8 to 0.9 Å off their sites. At a charge of −4, it has 2 Se at 2.16 to 2.52 Å and 2 Zn at 2.25 to 2.32 Å, where O had 1 Se at 1.73 Å and 2 Zn at 2.06 to 2.25 Å, and lies 0.5 Å off the site, and 2 O atoms have moved 1.1 Å away from the defect's site.", "At a charge of −2 it or the atoms near it can rearrange, but the best such structure that was found misses being stable by 0.35 eV where it comes nearest: it has 2 Zn at 2.23 Å and 2 Se at 2.62 to 2.70 Å, where O had 1 Se at 1.73 Å and 2 Zn at 2.06 to 2.25 Å, and one Se atom has moved 1.1 Å away from the defect's site.", "The spin isn't settled, since with two unpaired electrons the charge of +4 lies only about 0.05 eV higher than with none.", "O₂ is taken as no richer than at 1000 K and 1 bar, and all else is at 0 K. With the Fermi level near enough to the conduction-band bottom its energy may be below zero, and if so it would form until it had pushed the Fermi level back.", "The size correction reaches 1.9 eV, so the energy at a charge of +4 is less sure. The level (+4/+3) lies inside r²SCAN's own valence band, and would leave the gap if it moved with that edge to HSE06's. By this method, the last hole at a charge of +4 is bound hardly more deeply, if at all, than one that traps itself in the perfect crystal, which gains 0.47 eV with its self-interaction avoided. So it may belong or pass to the host, and that charge may not be stable. By this method, the last electron at a charge of −4 is bound hardly more deeply, if at all, than one that traps itself in the perfect crystal, which gains 1.12 eV with its self-interaction avoided. So it may belong or pass to the host, and that charge may not be stable. No charge more positive than +4 was calculated, though it may reach one, so a level may be missing, and the formation energy too high. Each charge's spin was chosen at a k-point that splits degenerate levels, and in PBEsol unless another came close there, so a higher one may be the true one. An electron that might trap itself beside it wasn't sought. Only the nearest neighbours are listed, so longer bonds may be left out. HSE06 often makes so wide a gap too narrow, by a few tenths of an eV or, in the widest, by over 2 eV, so levels may lie further from one edge or both than is given, and one just inside the true gap may be missed. The edges' error also passes into the formation energies of charged states, and of those with a shallow or localised carrier.", "At one or more charges, the potentials at the distant atoms, on which the correction for the supercell's size is aligned, disagree among themselves. So that correction is unusually uncertain there, and the values that it's likeliest to spoil aren't given.", "With two or more holes, this defect may have a lower structure than the search found, since the atoms around it can then bond or move in more ways than were tried. So the values that this is likeliest to change aren't given, and the others are for the structures that were found.", "The remaining notes are on the crystal's structure and ground state.", "The crystal lies 44 meV per atom above another structure of this formula, a measured one (COD 9017370) in space group Pbca."]}, "run_times": {"this_property": ["Our DFT code, r²SCAN single point (20 atoms, 54 k-points): 9 s on 4 vCPUs (Intel Xeon 6975P-C).", "Our DFT code, HSE06 single point with band energies (20 atoms, 24 k-points, bands at 3 k-points): 77 s on 16 vCPUs (Intel Xeon).", "Our DFT code, r²SCAN single point with band energies (20 atoms, 96 k-points, bands at 4 k-points): 12 s on 4 vCPUs (Intel Xeon).", "Our DFT code, r²SCAN DFPT Γ-point phonons, permittivity and Born charges with their ground state (20 atoms, 54 k-points, further k-points of its own for the field's response): 56 s on 16 vCPUs (AMD EPYC).", "pydefect, finite-size charge corrections, 40 runs: 2 to 3 s each on 4 vCPUs (AMD EPYC), summing to 90 s.", "Our DFT code, r²SCAN single point, 10 runs (80 atoms, 1 k-point): from 21 s to 3.3 min (spin-polarised, charged cell) on 4 vCPUs (Intel Xeon), summing to 17 min.", "Its runs, timed or not, include those on the perfect crystal, and any on an element, but not those behind its hull of competing phases."]}}